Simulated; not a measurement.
{"formula": "(VO)2P2O7", "space_group": "Pbcn", "property": "vacancy", "of": {"defect": "P vacancy", "charge": 0}, "method": {"name": "r²SCAN+U (U = 1 eV on V) supercell, relaxed in a fixed cell", "program": "dft", "known_error": ""}, "notes": ["It is in an antiferromagnetic supercell of 104 atoms that repeats every 11.2 Å.", "No start put an electron or a hole on a chosen atom, so a lower state in which one is trapped may have been missed.", "In the compound the chemical potential of P is at most its element's, and wherever it is lower, the vacancy costs less by as much.", "Only the neutral defect was calculated, though in a crystal with a gap a charged one may cost less.", "The remaining notes are on the crystal's structure and ground state.", "The measured crystal that matches it was made under high pressure, and may be only metastable at normal pressure.", "r²SCAN+U can choose the wrong magnetic order, or give one to a crystal that really has none.", "A U can give moments to a compound with one d electron that really has none, as it does the metal SrVO₃, and VO₂, whose ions really pair."], "caution": "Some of these results are doubtful; see the notes after them.", "values": {"formation_energy_with_its_atom_put_in_its_element_eV": 8.91, "the_same_with_no_atom_moved_eV": 14.35, "element_as": "black P (space group Cmce; measured enthalpies usually start from red P or else from white P, which lies higher)", "change_of_net_moment_muB": 1.0}, "structure": {"cell": {"a": 8.396, "b": 9.525, "c": 7.448}, "sites": [["V", "8d", 0.1905, 0.0036, 0.0352], ["P", "8d", -0.0023, 0.2993, 0.543], ["O", "4c", 0, 0.6625, 0.25], ["O", "8d", 0.0001, 0.1368, 0.5282], ["O", "8d", 0.1554, 0.3524, 0.0358], ["O", "8d", 0.1446, 0.3641, 0.4626], ["O", "8d", 0.1808, 0.0316, 0.2489]], "relaxed_in": "r²SCAN+U (U = 1 eV on V)", "starting_structure": "a measured one from the Crystallography Open Database"}, "ground_state": {"method": "r²SCAN+U", "program": "dft", "energy_above_hull_meV_per_atom": 7, "magnetic_order": "antiferromagnetic"}, "notes_on_the_results": {"notes": ["Those differ slightly, which adds to the error of any difference between the runs, and can by itself fail a check.", "Relaxing moves the nearest atoms: 4 O by between 0.07 Å inwards and 0.34 Å outwards.", "The crystal's gap in r²SCAN+U is 2.01 eV, and the vacancy leaves 8.0 empty states in it, about 1.4 eV above the valence band (from 1.0 to 1.7 eV in this cell). Further empty levels lie down to about 0.2 eV under the conduction band, and its filled levels lie up to about 0.1 eV above the valence band.", "A learned potential (PET-OMat) gave DFT its first guess. It also pushed the atoms around this vacancy to look for other minima, and the lowest that it reached in that way led DFT to a higher form. From the undistorted crystal, DFT reached the same energy. Ten further starting structures for DFT had a new bond or two between the vacancy's anions, or one anion moved into the empty site. Those gave no clearly lower form. Also relaxed: the same site from a starting structure with bonded anions, 1.39 eV higher (its largest move is O's 1.14 Å and its shortest new contact is O–O at 1.47 Å); the same site from a starting structure with an anion in the empty site, 1.68 eV higher (its largest move is O's 0.95 Å, its shortest new contact is O–O at 1.42 Å and its highest filled level lies about 0.3 eV above the valence band); the same site from a starting structure with an anion in the empty site, 1.75 eV higher (its largest move is O's 1.49 Å, its shortest new contact is O–O at 1.20 Å and its highest filled level lies about 0.3 eV above the valence band); the same site from a starting structure with bonded anions, 1.92 eV higher; the same site from a pushed guess, 2.02 eV higher; the same site from a starting structure with bonded anions, 2.49 eV higher; the same site from a starting structure with an anion in the empty site, 2.65 eV higher; the same site from a starting structure with bonded anions, 2.92 eV higher; the same site from a starting structure with bonded anions, 4.04 eV higher; the same site from a starting structure with bonded anions, 4.37 eV higher."]}, "run_times": {"this_property": ["The learned potential PET-OMat, relaxations of a supercell with a vacancy (103 atoms, 1 defect position): 2.7 min on 16 vCPUs (Intel Xeon).", "r²SCAN+U relaxation in a fixed cell, 12 runs (9 k-points, spin-polarised): from 2.0 min (104 atoms, 6 steps) to 16 min (103 atoms, 15 steps) on 16 vCPUs (Intel Xeon), summing to 1.9 h.", "r²SCAN+U single point, 5 runs (spin-polarised): from 29 s (52 atoms, 18 k-points) to 3.8 min (103 atoms, 9 k-points) on 16 vCPUs (Intel Xeon), summing to 10 min.", "r²SCAN+U relaxation in a fixed cell, 2 runs (103 atoms, 9 k-points, spin-polarised): 61 min (15 steps) and 77 min (20 steps) on 16 vCPUs (Intel Xeon).", "Together these used 71 vCPU-hours.", "Its runs, timed or not, include those on the perfect crystal, but not any shared ones behind its element's energy."]}}